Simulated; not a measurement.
{"formula": "UHI2", "space_group": "R3m", "property": "band gap", "method": {"name": "HSE06, without phonons or spin–orbit coupling", "program": "dft", "known_error": "We have no test on such magnets, and in our tests on four magnetic dioxides of actinides HSE06 missed the measured gap by 0.3 eV on average."}, "notes": ["Whether the gap is direct is judged in the zone of the magnetic cell, which is 4 times as large as the crystal's primitive cell and folds its bands.", "Spin–orbit coupling, which is left out, splits a partly filled f shell, and may change this gap markedly.", "The remaining notes are on the crystal's structure and ground state.", "A partly filled 5f shell has several states in r²SCAN, and a calculation can end in one that is up to 0.1 eV per atom above the lowest, with another gap and another ranking of the magnetic orders.", "The ground state's moments on uranium are the spins alone, without the orbital moments that spin–orbit coupling brings. The real moments on uranium, and their order, may be quite different, or they may vanish.", "r²SCAN puts the filled 5f levels of uranium too high and the empty ones too low, so the real gap may be much wider than r²SCAN's, as it was by 1.5 to 2 eV in our tests of three dioxides.", "r²SCAN+rVV10 can choose the wrong magnetic order, or give one to a crystal that really has none."], "caution": "The crystal's structure or ground state is in some doubt; see the notes after the results.", "structure": {"cell": {"a": 4.099, "c": 23.356}, "sites": [["U", "3a", 0, 0, 0], ["H", "3a", 0, 0, 0.3333], ["I", "3a", 0, 0, 0.5735], ["I", "3a", 0, 0, 0.7597]], "relaxed_in": "r²SCAN+rVV10", "starting_structure": "a calculated one from the Alexandria database"}, "values": {"band_gap_eV": 2.03, "gap_type": "indirect, but nearly direct", "least_direct_gap_eV": 2.05, "band_gap_with_spin_orbit_eV": null}, "ground_state": {"method": "r²SCAN+rVV10", "program": "dft", "energy_above_hull_meV_per_atom": 0, "band_gap_eV": 0.9, "band_gap_with_spin_orbit_eV": 0.79, "magnetic_order": "antiferromagnetic", "kind_of_order_is_decided_in_this_method": false}, "notes_on_the_results": {"notes": ["HSE06 with spin–orbit coupling isn't set up here for magnets. The change that the coupling makes in r²SCAN+rVV10 would leave a gap of 1.92 eV, but what it does to this partly filled shell there needn't hold in HSE06.", "The remaining notes are on the crystal's structure and ground state.", "The magnetic order is undecided, since the states that were compared may fill their orbitals differently.", "In its magnetic order, a distortion shifts atoms by up to 0.01 Å, which is averaged out in the structure that is given."]}, "run_times": {"this_property": ["HSE06 single point with band energies, with its SCF unconverged, 2 runs (16 atoms, 20 k-points, bands at 7 k-points, spin-polarised): 2.0 to 5.2 min each on 16 vCPUs (Intel Xeon).", "PBEsol+U single point, 2 runs (16 atoms, 6 k-points, spin-polarised): 23 s to 4.9 min each on 4 vCPUs (Intel Xeon).", "PBEsol+U search for the lowest filling of the orbitals (16 atoms, 6 k-points, spin-polarised, light settings): 4.7 min on 4 vCPUs (Intel Xeon).", "HSE06 single point with band energies (16 atoms, 20 k-points, bands at 7 k-points, spin-polarised): 18 min on 16 vCPUs (Intel Xeon).", "Together these used 7.3 vCPU-hours."]}}